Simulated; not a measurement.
{"formula": "Ba3Pt4Zn7", "space_group": "C2/m", "property": "orbital make-up of the electronic states", "method": {"name": "r²SCAN, with Löwdin's projections of the states", "program": "our DFT code", "known_error": "In our tests on 61 crystals, our DFT code and VASP agreed within 0.05 eV on a centre and 1 point on a share nine times in ten, but another choice of orbitals often changes a share by 10 to 60% of itself, and typically moves a centre by 0.1 eV, or by 0.3 for an early metal's d and 0.7 for a metal's p."}, "notes": ["Our DFT code projects the states on free atoms' orbitals, made orthogonal by Löwdin's method, and our own script averages over energy, so counts and shares are approximate.", "A shell's centre is the mean energy of the middle 80% of its filled states, over all its element's atoms, and its marks are the means around their 10% and 90% points. Its count includes its share of the bonds, so a formally empty shell has one too.", "In our tests against measurement (in arXiv:1505.05245 and arXiv:2007.11150), r²SCAN put the d states of Zn and Cd 1.6 to 3.2 eV too high.", "Energies are from the Fermi level, and states are counted down to −12 eV, or −17 for Ba 5p and Zn 3d. A shell may have gaps between its marks, so its centre is a mean and needn't be a level. Weight in a distant band can pull a mark far out, and the centre too.", "Densities of states are of both spins, and are converged to about 5%, except beside narrow peaks and in dips. Those at the Fermi level are averaged over about 0.1 eV, so beside a steep edge they take in its tail.", "The empty d shell of Ba is projected on for the shares, and not for the counts.", "The d shell of Ba is wide enough to take in part of the neighbours' states, so its weight at the Fermi level can be too high.", "These states are calculated without spin–orbit coupling, which would split Ba 5p and Pt 5d."], "caution": "Some of these results are doubtful; see the notes after them.", "structure": {"cell": {"a": 16.923, "b": 4.444, "c": 10.877, "beta": 130.96}, "sites": [["Ba", "2a", 0, 0, 0], ["Ba", "4i", 0.2961, 0, 0.3103], ["Pt", "4i", 0.0992, 0, 0.8012], ["Pt", "4i", 0.3157, 0, 0.6203], ["Zn", "2c", 0, 0, 0.5], ["Zn", "4i", 0.1106, 0, 0.3824], ["Zn", "4i", 0.2998, 0, 1.0138], ["Zn", "4i", 0.5064, 0, 0.7475]], "relaxed_in": "r²SCAN", "starting_structure": "a guess, made by putting other elements into a known structure and scaling its cell"}, "values": {"filled_shells": {"Ba 5p": {"electrons_per_atom": 6.0, "centre_eV": -13.98, "lower_mark_eV": -14.6, "upper_mark_eV": -13.5}, "Pt 5d": {"electrons_per_atom": 9.4, "centre_eV": -3.2, "lower_mark_eV": -5.0, "upper_mark_eV": -2.0}, "Zn 3d": {"electrons_per_atom": 10.0, "centre_eV": -7.51, "lower_mark_eV": -7.9, "upper_mark_eV": -7.0}}, "states_at_the_fermi_level_per_eV_per_atom": 0.4, "mean_states_per_eV_per_atom_in_ranges_from_the_fermi_level": {"−1.5 to 0 eV": 0.35, "−0.3 to 0 eV": 0.38, "0 to 0.3 eV": 0.39, "0 to 1.5 eV": 0.52}, "shares_at_the_fermi_level_percent": {"Ba 5d": 32, "Pt 5d": 13, "Zn 3d": 1, "the rest": 55}, "states_at_the_fermi_level_per_eV_per_atom_of_its_element": {"Ba 5d": 0.59, "Pt 5d": 0.18, "Zn 3d": 0.007}}, "ground_state": {"method": "r²SCAN", "program": "our DFT code", "energy_above_hull_meV_per_atom": 49, "magnetic_order": "none"}, "notes_on_the_results": {"notes": ["Within 1.5 eV of the Fermi level the density of states, per eV and atom and averaged over about 0.1 eV, is highest (0.70) at +0.80 eV. Within 1.5 eV of the Fermi level it is lowest (0.30) at −0.90 eV.", "The rest of the states lies in shells that aren't named, such as most elements' outer s, or in no orbital, as between the atoms. At the Fermi level it is so large that the named shells are a poor description. Most metals' empty p shells aren't projected on, so their neighbours' counts and shares take in part of that weight.", "The remaining notes are on the crystal's structure and ground state.", "The crystal's relaxation moved far from the starting structure."]}, "run_times": {"this_property": ["Our DFT code, r²SCAN single point with density of states, 2 runs (14 atoms, 9×9×9 k-mesh, 16×16×16 k-mesh for the density of states): 6.0 to 7.3 min each on 16 vCPUs (AMD EPYC).", "Of these, the runs added for the analysis of the shells (methods run: r²SCAN) used 1.9 vCPU-hours.", "Of these, the runs added for the analysis of the Fermi level (methods run: r²SCAN) used 96 vCPU-minutes.", "A calculation may also rest on runs that weren't added for it."]}}